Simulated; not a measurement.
{"formula": "RuO2F2", "space_group": "P4_12_12", "property": "electric field gradients and quadrupole couplings", "method": {"name": "r²SCAN", "program": "dft", "known_error": "In our tests on 74 crystals, 83 quadrupole couplings of various elements lay typically 10% from the measured ones, and within 25% four times in five, though small ones can be far off."}, "notes": ["The gradients are for atoms at rest. Vzz is the tensor's principal value of largest size. A coupling is the size of eQVzz/h, for the isotope's tabulated quadrupole moment Q (Stone, IAEA, INDC(NDS)-0833, 2021)."], "caution": "Some of these results are doubtful; see the notes after them.", "values": {"sites": {"Ru": {"Vzz_1e21_V_per_m2": -2.19, "asymmetry": 0.61, "isotope": "101Ru", "quadrupole_coupling_size_MHz": 24.3, "highest_NQR_line_MHz": 6.86}, "O": {"Vzz_1e21_V_per_m2": 4.84, "asymmetry": 0.4, "Vzz_axis": "towards a neighbouring Ru", "isotope": "17O", "quadrupole_coupling_size_MHz": 3.0, "highest_NQR_line_MHz": 0.872}, "F": {"Vzz_1e21_V_per_m2": 15.6, "asymmetry": 0.14}}}, "structure": {"cell": {"a": 5.141, "c": 8.988}, "sites": [["Ru", "4a", 0.1456, 0.1456, 0], ["O", "8b", 0.0534, 0.6922, 0.3587], ["F", "8b", 0.0808, 0.8332, 0.8995]], "relaxed_in": "r²SCAN", "starting_structure": "a calculated one from the Open Quantum Materials Database"}, "ground_state": {"method": "r²SCAN", "program": "dft", "energy_above_hull_meV_per_atom": 99, "magnetic_order": "none"}, "notes_on_the_results": {"notes": ["By Löwdin's projections, O's p orbital along the axis of Vzz holds 1.49 electrons, and the two across it 1.56 each on average. These counts move charge from anions to cations, so they compare only between sites with like neighbours, and to about 0.03 electron. In our tests an imbalance of under 0.2 electron followed the gradient poorly.", "At Ru and F, a coarser mesh of k-points may change the gradient by up to a quarter, or by 0.04 × 10²¹ V/m² where it is small."]}, "run_times": {"this_property": ["r²SCAN single point with electric field gradients, 2 runs (20 atoms): 13 s (384 k-points) and 19 s (810 k-points) on 16 vCPUs (AMD EPYC).", "r²SCAN single point (20 atoms, 384 k-points): 17 s on 16 vCPUs (AMD EPYC).", "Together these used 13 vCPU-minutes."]}}